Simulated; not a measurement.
{"formula": "ZnCN3H6I3", "space_group": "P1", "property": "spin–orbit splittings at the band edges", "method": {"name": "r²SCAN with spin–orbit coupling", "program": "dft", "known_error": "In our tests on 11 semiconductors with no atom heavier than tellurium, r²SCAN's split-off energies were typically 5% under the measured ones (in Carrier and Wei, arXiv:cond-mat/0403409), while its gaps are usually too narrow, and its spin splittings have had only one test against measurement (Sakano et al., arXiv:1205.3005)."}, "notes": ["The bands, and so the gap, were made self-consistent with spin–orbit coupling, with no atom moved.", "The remaining notes are on the crystal's structure and ground state.", "The gap in r²SCAN+rVV10 is typically 20 to 30% too narrow, by our tests.", "With spin–orbit coupling a gap in r²SCAN+rVV10 is usually too narrow, so it needn't be nearer the real one than the gap without."], "caution": "The crystal's structure or ground state is in some doubt; see the notes after the results.", "values": {"r²SCAN_gap_without_the_coupling_eV": 3.1, "r²SCAN_gap_with_the_coupling_eV": 2.97, "valence_top_at": "Γ", "conduction_bottom_at": "Γ", "valence_spin_splitting_meV": 0, "valence_spin_splitting_coefficient_α_eV_Å": 0.07, "conduction_spin_splitting_meV": 10, "conduction_spin_splitting_coefficient_α_eV_Å": 0.31}, "structure": {"cell": {"a": 4.183, "b": 7.843, "c": 7.665, "alpha": 81.76, "beta": 93.23, "gamma": 89.77}, "sites": [["Zn", "1a", 0, 0, 0], ["C", "1a", 0.4574, 0.5697, 0.5632], ["N", "1a", 0.3345, 0.5212, 0.7185], ["N", "1a", 0.5244, 0.7341, 0.5116], ["N", "1a", 0.5162, 0.4526, 0.4596], ["H", "1a", 0.4444, 0.8281, 0.5763], ["H", "1a", 0.3097, 0.6036, 0.8069], ["H", "1a", 0.2702, 0.3973, 0.7525], ["H", "1a", 0.6155, 0.7695, 0.3927], ["H", "1a", 0.589, 0.4894, 0.3367], ["H", "1a", 0.4929, 0.3259, 0.5034], ["I", "1a", 0.0223, 0.0804, 0.6635], ["I", "1a", -0.0317, 0.6732, 0.0913], ["I", "1a", 0.5146, 0.1459, 0.1402]], "relaxed_in": "r²SCAN+rVV10", "starting_structure": "a calculated one from the Alexandria database"}, "ground_state": {"method": "r²SCAN+rVV10", "program": "dft", "energy_above_hull_meV_per_atom": 18, "magnetic_order": "none"}, "notes_on_the_results": {"notes": ["Without the coupling, neither edge is a threefold level that lies clear of the other bands, so no split-off energy is given.", "Spins at the valence edge: the band's two branches lie within 1 meV of each other. Near Γ they part by 2αk, with a linear coefficient α of 0.07 eV Å roughly along [2 1 −1], under 0.05 roughly along [2 0 1], and next to nothing at right angles to both. The spins turn the opposite way to k as k goes round the point, in Dresselhaus's pattern. Their component along any one axis makes up at most 67% of their squared length, with each direction of k weighted by its splitting squared. Rashba's pattern makes up 4% of the spins' squared length, with the same weights.", "Spins at the conduction edge: the band's two branches lie 9.6 meV apart. The edge lies 0.016 Å⁻¹ from Γ, where time reversal makes them meet, and under 1 meV lower than the band there. Near Γ they part by 2αk, with a linear coefficient α of 0.31 eV Å roughly along [1 0 0], 0.07 roughly along [1 −3 3], and next to nothing at right angles to both. The spins keep mostly to one axis, roughly along [1 −3 3]. Their component along it makes up 95% of their squared length, with each direction of k weighted by its splitting squared. Rashba's pattern makes up 71% of the spins' squared length, with the same weights.", "The remaining notes are on the crystal's structure and ground state.", "The crystal's relaxation moved far from the starting structure."]}, "run_times": {"this_property": ["r²SCAN single point (14 atoms, 36 k-points): 14 s on 4 vCPUs (Intel Xeon).", "r²SCAN single point (14 atoms, 150 k-points): 7 s on 16 vCPUs (AMD EPYC).", "r²SCAN single point with band energies (14 atoms, 36 k-points, bands at 143 k-points): 28 s on 16 vCPUs (Intel Xeon).", "r²SCAN single point with band energies (14 atoms, 36 k-points, bands at 14 k-points): 16 s on 4 vCPUs (Intel Xeon).", "r²SCAN+SOC single point with band energies (14 atoms, 36 k-points, with a search for the band edges over many further k-points): 46 s on 16 vCPUs (Intel Xeon).", "Together these used 24 vCPU-minutes."]}}